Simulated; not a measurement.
{"formula": "Ca3V2Si4O14", "space_group": "C2/c", "property": "electric field gradients and quadrupole couplings", "method": {"name": "r²SCAN+U (U = 1 eV on V)", "program": "dft", "known_error": "In our tests on 74 crystals, none a known magnet or with a U, 83 quadrupole couplings lay typically 10% from the measured ones, but small ones can be far off, and in four salts with nearly degenerate d orbitals Fe's Mössbauer splittings were mostly 1.6 to 3 times too large."}, "notes": ["The gradients are for atoms at rest. Vzz is the tensor's principal value of largest size. A coupling is the size of eQVzz/h, for the isotope's tabulated quadrupole moment Q (Stone, IAEA, INDC(NDS)-0833, 2021). A site's number counts its element's sites in the structure's order.", "The gradients are those of the magnetic state, whose order, uneven filling of the orbitals or slight distortion can give a site a gradient or an asymmetry that the structure's symmetry forbids. Where it makes a site's atoms differ, the largest is given. An NQR line leaves out the hyperfine field of that order, which would split it.", "The remaining notes are on the crystal's structure and ground state.", "In our tests on oxides, the gap in r²SCAN with a U missed measured ones by 0.5 eV on average, and was about as often too wide as too narrow.", "r²SCAN+U can choose the wrong magnetic order, or give one to a crystal that really has none."], "caution": "Some of these results are doubtful; see the notes after them.", "values": {"sites": {"Ca1": {"Vzz_1e21_V_per_m2": 2.26, "asymmetry": 0.18, "isotope": "43Ca", "quadrupole_coupling_size_MHz": 2.23, "highest_NQR_line_MHz": 0.476}, "Ca2": {"Vzz_1e21_V_per_m2": -4.54, "asymmetry": 0.76, "isotope": "43Ca", "quadrupole_coupling_size_MHz": 4.48, "highest_NQR_line_MHz": 0.9}, "V1": {"Vzz_1e21_V_per_m2": 11.5, "asymmetry": 0.19, "Vzz_axis": "towards a neighbouring O", "isotope": "51V", "quadrupole_coupling_size_MHz": 14.5, "highest_NQR_line_MHz": 3.1}, "V2": {"Vzz_1e21_V_per_m2": -3.19, "asymmetry": 0.45, "Vzz_axis": "at 76° to its shortest bond (to O)", "isotope": "51V", "quadrupole_coupling_size_MHz": 4.01, "highest_NQR_line_MHz": 0.841}, "Si1": {"Vzz_1e21_V_per_m2": -3.36, "asymmetry": 0.99}, "Si2": {"Vzz_1e21_V_per_m2": -3.73, "asymmetry": 0.47}, "O1": {"Vzz_1e21_V_per_m2": -4.83, "asymmetry": 0.97, "isotope": "17O", "quadrupole_coupling_size_MHz": 2.99, "highest_NQR_line_MHz": 0.795}, "O2": {"Vzz_1e21_V_per_m2": 2.23, "asymmetry": 0.93, "isotope": "17O", "quadrupole_coupling_size_MHz": 1.38, "highest_NQR_line_MHz": 0.369}, "O3": {"Vzz_1e21_V_per_m2": 4.51, "asymmetry": 0.31, "isotope": "17O", "quadrupole_coupling_size_MHz": 2.79, "highest_NQR_line_MHz": 0.822}, "O4": {"Vzz_1e21_V_per_m2": 5.11, "asymmetry": 0.66, "isotope": "17O", "quadrupole_coupling_size_MHz": 3.17, "highest_NQR_line_MHz": 0.886}, "O5": {"Vzz_1e21_V_per_m2": 6.69, "asymmetry": 0.73, "isotope": "17O", "quadrupole_coupling_size_MHz": 4.14, "highest_NQR_line_MHz": 1.15}, "O6": {"Vzz_1e21_V_per_m2": 4.46, "asymmetry": 0.38, "isotope": "17O", "quadrupole_coupling_size_MHz": 2.76, "highest_NQR_line_MHz": 0.806}, "O7": {"Vzz_1e21_V_per_m2": 6.64, "asymmetry": 0.52, "isotope": "17O", "quadrupole_coupling_size_MHz": 4.11, "highest_NQR_line_MHz": 1.18}}}, "structure": {"cell": {"a": 17.017, "b": 7.638, "c": 10.045, "beta": 124.01}, "sites": [["Ca", "4e", 0, 0.3463, 0.25], ["Ca", "8f", 0.2016, 0.0323, 0.4641], ["V", "4a", 0, 0, 0], ["V", "4e", 0, 0.8009, 0.25], ["Si", "8f", 0.1265, 0.3398, 0.6476], ["Si", "8f", 0.1746, 0.2915, 0.1516], ["O", "8f", 0.0547, 0.4056, 0.6913], ["O", "8f", 0.0724, 0.0291, 0.7266], ["O", "8f", 0.0846, 0.2014, 0.5003], ["O", "8f", 0.098, 0.1695, 0.0047], ["O", "8f", 0.1652, 0.4958, 0.0889], ["O", "8f", 0.1815, 0.2888, 0.3168], ["O", "8f", 0.2235, 0.2734, 0.8192]], "relaxed_in": "r²SCAN+U (U = 1 eV on V)", "starting_structure": "a calculated one from the Materials Project"}, "ground_state": {"method": "r²SCAN+U", "program": "dft", "energy_above_hull_meV_per_atom": 44, "magnetic_order": "ferrimagnetic"}, "notes_on_the_results": {"notes": ["By Löwdin's projections, V1's d orbitals hold 3.26 electrons, and dxy + dx²−y² − (dxz + dyz)/2 − dz² is +0.45, with z along the axis of Vzz; V2's d orbitals hold 3.28 electrons, and dxy + dx²−y² − (dxz + dyz)/2 − dz² is −0.49, with z along the axis of Vzz. These counts move charge from anions to cations, so they compare only between sites with like neighbours, and to about 0.03 electron. A positive imbalance makes Vzz more positive, but uneven p orbitals, which aren't counted, often outweigh it.", "Where the asymmetry is near 1, Vzz's sign and axis say little.", "The remaining notes are on the crystal's structure and ground state.", "Its opposed V moments are equal, as in an antiferromagnet, and it counts as ferrimagnetic only because no symmetry relates their sites.", "Against the structure on which the magnetic orders were first compared, the lowest one's relaxation shifts atoms by up to 0.05 Å.", "The electrons with a U may settle in several states, and this is the lowest that a search found in this cell."]}, "run_times": {"this_property": ["r²SCAN+U single point with electric field gradients (46 atoms, 128 k-points, spin-polarised): 1.8 min on 16 vCPUs (AMD EPYC).", "r²SCAN+U single point (46 atoms, 128 k-points, spin-polarised): 2.3 min on 16 vCPUs (AMD EPYC).", "Together these used 67 vCPU-minutes."]}}